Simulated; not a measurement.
{"material": "HfRhSn", "space_group": "P-62c (190)", "method": "Plane-wave PAW DFT in our DFT code, on a perfect, fully ordered crystal, which may really be disordered, or stable only at another pressure or temperature. The main method, r²SCAN, relaxed it at 0 K within its space group, and searched its primitive cell for a lower electronic or magnetic state. Its Fermi surface is in r²SCAN, PBEsol, LAK (the meta-GGA of Lebeda, Aschebrock and Kümmel), HSE06 and r²SCAN with spin–orbit coupling, all from that structure and any moments, with no further search. Spin–orbit coupling is left out unless it's named. The interpolated bands were cut into sheets at a row of energies, for a thermal mean at 295 K, and Chambers's formula was summed over the electrons' semiclassical orbits on them, without magnetic breakdown. Except in any section on phonons, the scattering isn't calculated. Every state is assumed to have either the same mean free path λ or the same relaxation time, whose size then cancels from the weak-field Hall coefficient.", "definitions": "The Hall tensor R is that of E = (R B) × J, and is negative for electrons. Its mean is a third of its trace. The Hall density is 1/|eR|, from that mean, and counts the carriers only for a single round pocket. ρλ is the resistivity times an equal path, and its mean is that of the mean conductivity. The Hall mobility is the size of the mean R over the mean resistivity, so in an anisotropic metal it mixes directions. It's left out where the anisotropy is extreme, or puts it above the mobility for every choice of axes. The ballistic conductance is per area of the named plane. x lies along a, y in the plane of a and b, and z at right angles to both.", "tests": "Our tests, as shares of a Hall tensor's largest component (or of 0.5e-10 m³/C, if that is more), for assumed scattering: in the main method, finer meshes and sheets moved about 4,000 metals' tensors at 0 K by a median 0.3%, about one in 100 by over 10%, and the worst by 56%. Our own sum over the triangles stands in for the orbits where the usual sheets failed, where ρλ differs over tenfold between directions, or where the tensors at 0 and 295 K lie very far apart. In PBEsol, VASP with BoltzTraP2 repeated 131 cells of up to 8 atoms within a median 2.5% for equal paths and 5% for equal times, though a tenth were over about 20% off, and the worst 73%. The finer settings moved the mean transverse magnetoresistance at 100 T nm by a median 0.3% of itself and up to 20%, where it's over 0.001%. HSE06's k-mesh is twice as coarse as the others', and neither it nor the phonons' meshes were tested.", "lab_check": "Our Hall coefficients missed their lab check, which was fixed beforehand for equal paths. In 15 nonmagnetic compounds at room temperature, two of them silicides and none an aluminide, the main method's differed from the measured ones by a median 59%, with one sign wrong, and 5 of 14 elements' signs were wrong too. For equal times the compounds' differed by 57%, with no sign wrong. With the phonons' own scattering they differed by 39%, with no sign wrong, in the 14 that gave a value. Most of the measurements are of films or were read off figures, and three doubtful ones were left out. Other studies of three of our worst misses, which we looked for only afterwards, differ from those used by up to tenfold and lie nearer to ours, so these figures may overstate our errors up to twofold.", "doubts": ["Some of these results are doubtful; see the notes after them."], "with_the_phonons'_scattering": "Its phonons weren't calculated, so its stability is unchecked too.", "Hall_coefficient_at_295_K_for_assumed_scattering_1e-10_m3_C": {"r²SCAN": {"equal_mean_free_paths": {"field along a": -4.29, "field along c": -31.6, "mean": -13.4}, "equal_relaxation_times": {"field along a": -6.81, "field along c": -12.6, "mean": -8.76}}, "PBEsol": {"equal_mean_free_paths": {"field along a": -5.16, "field along c": -28.1, "mean": -12.8}, "equal_relaxation_times": {"field along a": -7.17, "field along c": -8.67, "mean": -7.67}}, "LAK": {"equal_mean_free_paths": {"field along a": -3.63, "field along c": -32.5, "mean": -13.2}, "equal_relaxation_times": {"field along a": -6.9, "field along c": -14.8, "mean": -9.55}}, "HSE06": {"equal_mean_free_paths": {"field along a": -3.88, "field along c": -33.6, "mean": -13.8}, "equal_relaxation_times": {"field along a": -9.07, "field along c": -15.3, "mean": -11.2}}, "r²SCAN with spin–orbit coupling": {"equal_mean_free_paths": {"field along a": -4.46, "field along c": -28.8, "mean": -12.6}, "equal_relaxation_times": {"field along a": -6.86, "field along c": -11.8, "mean": -8.49}}}, "its_mean_for_equal_paths": {"sign": "All 5 methods with a value have it negative, though they share that assumption.", "range_across_methods_1e-10_m3_C": 1.2, "as_percent_of_their_mean_size": 9.1}, "from_that_mean": {"r²SCAN": {"sign": "as of electrons", "Hall_density_1e22_per_cm3": 0.466, "Hall_density_per_atom": 0.0869, "Hall_mobility_for_each_nm_of_path_cm2_V_s": 3.68}, "PBEsol": {"sign": "as of electrons", "Hall_density_1e22_per_cm3": 0.487, "Hall_density_per_atom": 0.0908}, "LAK": {"sign": "as of electrons", "Hall_density_1e22_per_cm3": 0.471, "Hall_density_per_atom": 0.0879, "Hall_mobility_for_each_nm_of_path_cm2_V_s": 3.6}, "HSE06": {"sign": "as of electrons", "Hall_density_1e22_per_cm3": 0.452, "Hall_density_per_atom": 0.0843, "Hall_mobility_for_each_nm_of_path_cm2_V_s": 3.65}, "r²SCAN with spin–orbit coupling": {"sign": "as of electrons", "Hall_density_1e22_per_cm3": 0.496, "Hall_density_per_atom": 0.0926}}, "by_band_in_r²SCAN_for_equal_paths": {"about": "The bands near the Fermi level, upwards in energy, but for those with next to no part. Two that a screw axis sticks together on a face of the zone count as one.", "bands": [{"percent_of_the_conductivity": 0.0, "part_of_the_mean_Hall_coefficient_1e-10_m3_C": 0.012}, {"percent_of_the_conductivity": 0.0, "part_of_the_mean_Hall_coefficient_1e-10_m3_C": 0.073}, {"percent_of_the_conductivity": 41.5, "part_of_the_mean_Hall_coefficient_1e-10_m3_C": -1.12}, {"percent_of_the_conductivity": 58.5, "part_of_the_mean_Hall_coefficient_1e-10_m3_C": -12.4}]}, "magnetoresistance": {"about": "The rise of the resistivity in a field, in % and to no finer than 0.001, for equal paths. It depends only on the field times the path. A mean is over fields and currents along x, y and z. These values have no lab check.", "transverse_mean": {"r²SCAN": {"100 T nm": 1.1, "1000 T nm": 47.0}, "PBEsol": {"100 T nm": 1.2, "1000 T nm": 49.0}, "LAK": {"100 T nm": 1.1, "1000 T nm": 46.0}, "HSE06": {"100 T nm": 1.0, "1000 T nm": 45.0}, "r²SCAN with spin–orbit coupling": {"100 T nm": 1.2, "1000 T nm": 50.0}}, "longitudinal_mean": {"r²SCAN": {"100 T nm": 0.66, "1000 T nm": 28.0}, "PBEsol": {"100 T nm": 0.7, "1000 T nm": 29.0}, "LAK": {"100 T nm": 0.66, "1000 T nm": 28.0}, "HSE06": {"100 T nm": 0.6, "1000 T nm": 27.0}, "r²SCAN with spin–orbit coupling": {"100 T nm": 0.72, "1000 T nm": 28.0}}, "in_r²SCAN_at_100_T_nm": {"field along x": {"current along x": 0.98, "current along y": 1.9, "current along z": 0.69}, "field along y": {"current along x": 1.9, "current along y": 0.97, "current along z": 0.7}, "field along z": {"current along x": 0.82, "current along y": 0.82, "current along z": 0.025}}}, "Fermi_surface": {"r²SCAN": {"rho_lambda_1e-16_ohm_m2": {"along a": 86.1, "along c": 16.9, "mean": 36.4}, "mean_speed_1e5_m_s": 2.78, "ballistic_conductance_1e15_S_m2": {"(0001)": 0.336, "(10-10)": 0.116, "(11-20)": 0.119, "(10-11)": 0.239}}, "PBEsol": {"rho_lambda_1e-16_ohm_m2": {"along a": 87.2, "along c": 16.5, "mean": 36.0}, "mean_speed_1e5_m_s": 2.62, "ballistic_conductance_1e15_S_m2": {"(0001)": 0.342, "(10-10)": 0.116, "(11-20)": 0.119, "(10-11)": 0.242}}, "LAK": {"rho_lambda_1e-16_ohm_m2": {"along a": 85.8, "along c": 17.2, "mean": 36.8}, "mean_speed_1e5_m_s": 2.81, "ballistic_conductance_1e15_S_m2": {"(0001)": 0.331, "(10-10)": 0.115, "(11-20)": 0.118, "(10-11)": 0.236}}, "HSE06": {"rho_lambda_1e-16_ohm_m2": {"along a": 85.6, "along c": 17.9, "mean": 37.8}, "mean_speed_1e5_m_s": 3.19, "ballistic_conductance_1e15_S_m2": {"(0001)": 0.319, "(10-10)": 0.114, "(11-20)": 0.116, "(10-11)": 0.229}}, "r²SCAN with spin–orbit coupling": {"rho_lambda_1e-16_ohm_m2": {"along a": 87.1, "along c": 17.1, "mean": 36.9}, "mean_speed_1e5_m_s": 2.73, "ballistic_conductance_1e15_S_m2": {"(0001)": 0.332, "(10-10)": 0.115, "(11-20)": 0.118, "(10-11)": 0.235}}}, "at_0_K": {"Hall_coefficient_1e-10_m3_C": {"r²SCAN": {"equal_mean_free_paths": {"field along a": -3.0, "field along c": -35.1, "mean": -13.7}, "equal_relaxation_times": {"field along a": -6.06, "field along c": -15.3, "mean": -9.14}}}, "largest_change_of_a_component_with_finer_meshes_and_sheets_in_r²SCAN": {"equal_mean_free_paths": {"1e-10_m3_C": 0.13, "percent_of_the_largest_component": 0.4}, "equal_relaxation_times": {"1e-10_m3_C": 0.096, "percent_of_the_largest_component": 0.6}}}, "copper_calculated_likewise": {"Hall_coefficient_at_295_K_1e-10_m3_C": {"with_the_phonons'_scattering": {"r²SCAN": -0.399, "PBEsol": -0.389, "RPBE": -0.477}, "equal_mean_free_paths": {"r²SCAN": -0.357, "PBEsol": -0.358, "LAK": -0.35, "HSE06": -0.375}, "equal_relaxation_times": {"r²SCAN": -0.452, "PBEsol": -0.453, "LAK": -0.444, "HSE06": -0.472}}, "transverse_magnetoresistance_at_100_T_nm_percent": {"r²SCAN": 0.027, "PBEsol": 0.027, "LAK": 0.027, "HSE06": 0.028}}, "structure_in_r²SCAN": {"conventional_cell": {"lengths_A": [7.3294, 7.3294, 7.2172], "angles_deg": [90.0, 90.0, 120.0]}, "primitive_vectors_A": [[7.3294, 0.0, 0.0], [-3.6647, 6.3474, 0.0], [0.0, 0.0, 7.2172]], "fractional_sites": [["Hf", 0.0179, 0.4059, 0.25], ["Hf", 0.5941, 0.6121, 0.25], ["Hf", 0.3879, 0.9821, 0.25], ["Hf", 0.4059, 0.0179, 0.75], ["Hf", 0.6121, 0.5941, 0.75], ["Hf", 0.9821, 0.3879, 0.75], ["Rh", 0.0, 0.0, 0.25], ["Rh", 0.0, 0.0, 0.75], ["Rh", 0.3333, 0.6667, 0.5372], ["Rh", 0.3333, 0.6667, 0.9628], ["Rh", 0.6667, 0.3333, 0.4628], ["Rh", 0.6667, 0.3333, 0.0372], ["Sn", 0.7295, 0.0, 0.0], ["Sn", 0.0, 0.7295, 0.0], ["Sn", 0.2705, 0.2705, 0.0], ["Sn", 0.7295, 0.0, 0.5], ["Sn", 0.0, 0.7295, 0.5], ["Sn", 0.2705, 0.2705, 0.5]]}, "notes_on_the_results": {"doubts": ["In HSE06 the program warned of a possible lower state, with a gap or unpaired spins, though true metals can get that warning too. None was searched for.", "In r²SCAN its ρλ differs 5.1-fold between directions, so a polycrystal's Hall coefficient can lie far from this mean."]}, "run_times": ["r²SCAN relaxation of the crystal, with a search for lower electronic states, in our DFT code (18 atoms): 1,288 s on 32 vCPUs (Intel Xeon).", "r²SCAN Fermi sheets at 295 K, with their orbits in a magnetic field, in our DFT code (18 atoms): 172 s on 16 vCPUs (Intel Xeon).", "r²SCAN Fermi sheets at 0 K, with their orbits in a magnetic field, in our DFT code, 2 runs (18 atoms): 40 to 97 s each on 16 vCPUs (AMD EPYC).", "PBEsol Fermi sheets at 295 K, with their orbits in a magnetic field, in our DFT code (18 atoms): 87 s on 16 vCPUs (AMD EPYC).", "LAK Fermi sheets at 295 K, with their orbits in a magnetic field, in our DFT code (18 atoms): 170 s on 16 vCPUs (Intel Xeon).", "HSE06 Fermi sheets at 295 K, with their orbits in a magnetic field, in our DFT code (18 atoms): 452 s on 16 vCPUs (AMD EPYC 9755).", "r²SCAN with spin–orbit coupling Fermi sheets at 295 K, with their orbits in a magnetic field, in our DFT code (18 atoms): 297 s on 16 vCPUs (AMD EPYC)."]}